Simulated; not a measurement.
{"formula": "Ba2LaMg", "space_group": "P4mm", "property": "relaxed structure and formation energy", "method": {"name": "r²SCAN", "program": "dft", "known_error": "On alloys and other crystals with few anions or none in our tests, it missed measured formation enthalpies by 0.05 eV per atom and volumes by 1.5% on average. Its competing phases and elements may have used any of our builds. Put on one zero, their energies agreed within 0.13 meV per atom in nine of ten, but about one magnetic run in fifty ended in another state."}, "notes": ["A learned potential took the relaxation's first steps, and DFT finished it. No distortion of lower symmetry was looked for, except any that an order of spins or orbitals brings, so the crystal may be unstable against one.", "The hull is built from a list of measured and predicted phases of these elements, in the same method. Most of those were relaxed by a learned potential and then loosely by DFT, which in a few left the potential's cell as it was.", "The states at the Fermi level are averaged over about 0.1 eV.", "A label such as Ba1 counts that element's sites, in the structure's order.", "The formation energy is relative to bcc Ba, double hcp La and hcp Mg.", "Our list of phases has no other structure of this formula, so none was compared.", "r²SCAN can give a metal moments that are too large, or that the real one lacks, and can choose the wrong order."], "values": {"formation_energy_eV_per_atom": 0.008, "energy_above_hull_meV_per_atom": 71, "cohesive_energy_eV_per_atom": 2.42, "band_gap_eV": 0.0, "states_at_fermi_level_per_eV_per_atom": 0.92, "unenhanced_sommerfeld_coefficient_mJ_per_K2_per_mol_of_atoms": 2.18, "density_g_per_cm3": 3.86, "volume_Å3_per_atom": 47.1, "magnetic_order": "ferromagnetic", "kind_of_order_is_decided_in_this_method": true, "net_moment_μB_per_formula_unit": 0.71, "dimensions_of_bonding": 3, "is_polar": true, "nearest_neighbours_Å": {"La–Mg": 3.42, "Ba–Mg": 3.79, "Ba–La": 3.99}, "neighbours": {"Ba1": "4 Mg at 3.79 Å, 1 La at 3.99 Å and 8 Ba (4 at 4.23 and 4 at 4.79 Å)", "Ba2": "4 La at 4.10 Å, 8 Ba (4 at 4.23 and 4 at 4.79 Å) and 1 Mg at 4.46 Å", "La": "4 Mg at 3.42 Å, 5 Ba (1 at 3.99 and 4 at 4.10 Å) and 4 La at 4.23 Å", "Mg": "4 La at 3.42 Å and 4 Ba at 3.79 Å"}, "lowest_mixture_of_other_formulas": [{"formula": "LaMg", "space_group": "Pm-3m", "share_of_atoms": 0.5, "formation_energy_eV_per_atom": -0.125, "structure_is_from": "the Materials Project"}, {"formula": "Ba", "share_of_atoms": 0.5}], "energy_above_that_mixture_meV_per_atom": 71}, "structure": {"cell": {"a": 4.231, "c": 10.525}, "sites": [["Ba", "1a", 0, 0, 0], ["Ba", "1b", 0.5, 0.5, 0.355], ["La", "1a", 0, 0, 0.621], ["Mg", "1b", 0.5, 0.5, 0.7789]], "relaxed_in": "r²SCAN", "before_relaxation": {"source": "a calculated one from the Alexandria database", "space_group": "P4mm", "cell": {"a": 4.215, "c": 10.222}, "sites": [["Ba", "1a", 0, 0, 0], ["Ba", "1b", 0.5, 0.5, 0.3432], ["La", "1a", 0, 0, 0.6155], ["Mg", "1b", 0.5, 0.5, 0.7778]]}}, "run_times": {"relaxation_and_ground_state": ["The learned potential PET-MAD, first guess at the structure, which DFT may not use (4 atoms): 11 s on 4 vCPUs (Intel Xeon).", "r²SCAN single point, 12 runs: from 12 s (4 atoms, 196 k-points, light settings) to 73 s (8 atoms, 128 k-points, spin-polarised, light settings) on 4 vCPUs (Intel Xeon), summing to 9.3 min.", "r²SCAN single point (16 atoms, 72 k-points, spin-polarised, light settings): 42 s on 16 vCPUs (Intel Xeon).", "r²SCAN relaxation (4 atoms, 200 k-points, spin-polarised, 7 steps): 2.3 min on 4 vCPUs (Intel Xeon).", "r²SCAN relaxation, 7 runs (spin-polarised): from 39 s (8 atoms, 112 k-points, 5 steps) to 3.5 min (16 atoms, 288 k-points, 3 steps) on 16 vCPUs (Intel Xeon), summing to 10 min.", "r²SCAN single point with band energies (4 atoms, 1,152 k-points, bands at 126 k-points, spin-polarised): 47 s on 16 vCPUs (Intel Xeon).", "Together these used 3.9 vCPU-hours."]}}